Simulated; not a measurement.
{"material": "amorphous Ga₆₅In₂₇Zn₈ oxide", "family": "amorphous oxide semiconductors", "design": {"base": "Ga", "second": "Zn", "second_percent": 8, "third": "In", "third_percent": 27, "fourth": null, "fourth_percent": 0}, "nominal_atomic_percent": {"Ga": 26.42, "In": 10.98, "O": 59.35, "Zn": 3.25}, "method": "The learned potential PET-MAD-S 1.6 cooled 6 melts of about 101 atoms (starting temperature 2900 to 3600 K) at 65 to 79 K/ps, with its pressure corrected to DFT's, to 45% of their starting temperature, and then to 300 K in a few ps. r²SCAN+rVV10 then relaxed each glass's atoms and volume at 0 K. Springs kept the hot anions from pairing. So fast a quench leaves more disorder than a real glass has, and the composition may really crystallise or unmix. VASP then calculated the cells in r²SCAN+rVV10 at one k-point, without spin. A cell counts as relaxed if no force is over 0.15 eV/Å. A learned potential proposes how the ions follow a strain or a field, and directions in which it slides are pinned. That can leave one cell's modulus a fifth too high. The moduli are Voigt's averages, an upper bound. Neighbours are counted within 1.32 times the cation's usual distance to its three nearest anions, and their means are over the cations. The mean bond length averages each kind of bond's median. The formation energy is from the elements' crystals and molecules, whose runs had their own cutoff and k-meshes, with no correction. The electrons' responses are plain r²SCAN's. ε∞ is from our DFT code, by perturbation theory on a 3×3×3 mesh, with the cells as VASP had relaxed them. The ions' part of κ is VASP's, with Born charges from a finite field at one k-point. The spectrum is VASP's, of independent electrons on a 3×3×3 mesh, with the empty bands raised by HSE06's shift. Tauc's line is fitted where α is 30,000 to 200,000 per cm, and no gap is given where it ends well below the cells' lowest transitions. The index is at 633 nm, from our DFT code's ε∞, with that spectrum's dispersion.", "check_against_measurements": {"summary": "Against measurements on dense films and bulk glasses of oxides and oxynitrides, this method's mean error, and its root-mean-square error in a change, were: density 1% low and 5% (45 cases); Young's modulus 18% low and 21% (29 cases); index 1% high and 3% (34 cases); dielectric constant κ 3% low and 37% (76 cases); Tauc gap 13% low and 23% (31 cases, and 1 with no value). Over amorphous materials of all sorts, they were 1% high and 2% for 50 bond lengths, and 1% high and 13% for 53 coordination numbers. No formation energy or thermal conductivity was compared. Those cases had ε∞ from VASP's finite field at one k-point, so the index and κ with our DFT code's ε∞ haven't been compared with measurements.", "properties": {"density": {"bar": "met", "least_change_taken_as_resolved": "12%"}, "Young's modulus": {"bar": "missed, with an error in a change of 21% (23% among films), against a bar of 11% and 64% for predicting no change", "least_change_taken_as_resolved": "26%"}, "refractive index": {"bar": "missed, with an error in a change of 4.1% among films, against a bar of 3.5% and 19% for predicting no change", "least_change_taken_as_resolved": "7%"}, "dielectric constant κ": {"bar": "missed, with an error in a change of 37% (45% among films), against a bar of 15% and 90% for predicting no change", "least_change_taken_as_resolved": "57%"}, "mean bond length": {"bar": "missed, with an error in a change of 2.7% among films, against a bar of 2% and 22% for predicting no change", "least_change_taken_as_resolved": "4%"}, "mean coordination number": {"bar": "missed, with an error in a change of 13% (15% among films), against a bar of 10% and 69% for predicting no change", "least_change_taken_as_resolved": "17%"}}}, "density_g_per_cm3": {"mean": 5.823, "standard_error": 0.04, "cells": 6}, "youngs_modulus_gpa": {"mean": 111.222, "standard_error": 2.79, "cells": 6}, "refractive_index": {"mean": 2.011, "standard_error": 0.008, "cells": 4}, "static_dielectric_constant": {"mean": 14.382, "standard_error": 0.811, "cells": 4}, "mean_coordination": {"mean": 4.915, "standard_error": 0.044, "cells": 6}, "mean_bond_length_angstrom": {"mean": 1.989, "standard_error": 0.005, "cells": 6}, "formation_energy_ev_per_atom": {"mean": -1.916, "standard_error": 0.004, "cells": 6}, "reuss_lower_bound_on_youngs_modulus_gpa": 95.949, "neighbours": {"Ga": {"O": {"number": 4.625, "median_distance_angstrom": 1.898}}, "In": {"O": {"number": 5.742, "median_distance_angstrom": 2.165}}, "O": {"Ga": {"number": 2.061, "median_distance_angstrom": 1.898}, "In": {"number": 1.056, "median_distance_angstrom": 2.165}, "Zn": {"number": 0.251, "median_distance_angstrom": 2.0}}, "Zn": {"O": {"number": 4.5, "median_distance_angstrom": 2.0}}}, "notes_on_the_results": {"remarks": ["HSE06's highest filled and lowest empty levels at Γ, which may be a defect's, lie 2.88, 2.96, 2.94, 2.89 eV apart in the cells. It puts the six levels on each side of the gap 1.18 eV further apart, on average, than r²SCAN does.", "No Tauc gap is given, since the fitted line ends below the cells' lowest transitions.", "The cells' own indices are 2.003, 2.001, 2.036, 2.004, and those cells' mean density is 5.797 g/cm³."]}, "run_times": ["r²SCAN response to a field in our DFT code, 4 runs (98 to 101 atoms): 25 to 27 s each on one H100."]}